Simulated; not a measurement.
{"formula": "KAgGeF6", "space_group": "P312", "property": "orbital make-up of the electronic states", "method": {"name": "r²SCAN, with Löwdin's projections of the states", "program": "our DFT code", "known_error": "In our tests on 61 crystals, our DFT code and VASP agreed within 0.05 eV on a centre and 1 point on a share nine times in ten, but another choice of orbitals often changes a share by 10 to 60% of itself, and typically moves a centre by 0.1 eV, or by 0.3 for an early metal's d and 0.7 for a metal's p."}, "notes": ["Our DFT code projects the states on free atoms' orbitals, made orthogonal by Löwdin's method, and our own script averages over energy, so counts and shares are approximate.", "A shell's centre is the mean energy of the middle 80% of its filled states, over all its element's atoms, and its marks are the means around their 10% and 90% points. Its count includes its share of the bonds, so a formally empty shell has one too.", "What a shell has below the lowest energy that is counted, as in the 2s bands of N, O and F, is left out, so its count can be short.", "Energies are from the valence-band top, and states are counted down to −12 eV, or −17 for K 3p and Ge 4s. A shell may have gaps between its marks, so its centre is a mean and needn't be a level. Weight in a distant band can pull a mark far out, and the centre too.", "The shares of the highest filled and the lowest empty state are means over any states that are degenerate with them. Those within 0.3 eV can differ, since a flatter band nearby can outweigh that state.", "The remaining notes are on the crystal's structure and ground state.", "r²SCAN puts Cu's and Ag's filled d levels too high, so such a compound's gap is typically 1 to 2 eV too narrow, and can close."], "caution": "Some of these results are doubtful; see the notes after them.", "values": {"filled_shells": {"K 3p": {"electrons_per_atom": 6.0, "centre_eV": -11.41, "lower_mark_eV": -11.5, "upper_mark_eV": -11.4}, "Ag 4d": {"electrons_per_atom": 10.0, "centre_eV": -0.53, "lower_mark_eV": -2.1, "upper_mark_eV": 0.0}, "Ge 4s": {"electrons_per_atom": 0.5, "centre_eV": -8.59, "lower_mark_eV": -8.6, "upper_mark_eV": -8.5}, "Ge 4p": {"electrons_per_atom": 0.7, "centre_eV": -5.92, "lower_mark_eV": -6.0, "upper_mark_eV": -5.2}, "F 2p": {"electrons_per_atom": 5.6, "centre_eV": -3.92, "lower_mark_eV": -6.2, "upper_mark_eV": -2.7}}, "shares_within_0.3_eV_of_the_valence_band_top_percent": {"Ag 4d": 83, "F 2p": 16, "the rest": 1}, "shares_within_0.3_eV_of_the_conduction_band_bottom_percent": {"Ge 4s": 8, "F 2p": 7, "Ag 4d": 1, "the rest": 84}, "shares_of_the_highest_filled_state_percent": {"Ag 4d": 81, "F 2p": 18, "the rest": 1}, "shares_of_the_lowest_empty_state_percent": {"Ge 4s": 7, "F 2p": 6, "Ag 4d": 1, "the rest": 86}}, "structure": {"cell": {"a": 5.827, "c": 5.113}, "sites": [["K", "1a", 0, 0, 0], ["Ag", "1d", "1/3", "2/3", 0.5], ["Ge", "1f", "2/3", "1/3", 0.5], ["F", "6l", 0.4124, 0.079, 0.7024]], "relaxed_in": "r²SCAN", "starting_structure": "a calculated one from the Alexandria database"}, "ground_state": {"method": "r²SCAN", "program": "our DFT code", "energy_above_hull_meV_per_atom": 23, "magnetic_order": "none"}, "notes_on_the_results": {"notes": ["The highest energy at which K 3p holds most of the states is −11.37 eV, and the next band begins 2.65 eV above that.", "The rest of the states lies in shells that aren't named, such as most elements' outer s, or in no orbital, as between the atoms. At the conduction-band bottom it is so large that the named shells are a poor description. Most metals' empty p shells aren't projected on, so their neighbours' counts and shares take in part of that weight."]}, "run_times": {"this_property": ["Our DFT code, r²SCAN single point with density of states (9 atoms, 5×5×5 k-mesh, 11×11×11 k-mesh for the density of states): 30 s on 16 vCPUs (Intel Xeon)."]}}